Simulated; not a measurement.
{"formula": "Sr2CaO3", "space_group": "P-3m1", "property": "point defect", "of": {"defect": "Eu on Ca's site"}, "method": {"name": "r²SCAN supercell at one k-point, searched from several starting structures in PBEsol, relaxed in VASP, given its energies by single points in our DFT code, corrected for its size, and set against HSE06's band edges", "program": "VASP 6.6.1 for the supercells' structures, with our DFT code for their energies, our DFT code for the band edges and the permittivity, and pydefect 0.10.1 for the correction", "known_error": "Levels of a 4f shell weren't checked against measurement, but in r²SCAN Eu's lay 1.1 and 2.9 eV nearer the valence band, in two crystals, than an empirical model of spectra puts them; formation energies were 0.5 eV off for Schottky and Frenkel pairs, nearly all in halides, and a like calculation of neutral oxygen vacancies was 0.8 eV off. All those tests but the oxygen vacancies' had VASP's energies for the supercells, and not our DFT code's. The cells weren't relaxed again in our DFT code, which would usually change the energies only slightly. A capture's relaxation and emission peak are more sensitive to that."}, "notes": ["Charges from +3 to −1 were calculated, in a supercell of 54 atoms whose images lie 10.7 Å apart. There, at one mean-value k-point, away from Γ, VASP relaxed 16 defect structures with PBEsol, and then, with r²SCAN, the best at each charge that the defect held. A relaxation stops, often at its first step in the second functional, once it is predicted to gain under 4 meV more in the first or 8 meV in the second, and that gain is counted. One that runs out of steps may have up to 50 meV left. The size correction (after Kumagai and Oba) uses a static permittivity of 16.2 to 16.4 by axis.", "Where Eu has a partly filled d or f shell, its levels are less sure, since r²SCAN misplaces such a shell. Spin–orbit coupling is left out, though it is strong in the f shell of Eu.", "The remaining notes are on the crystal's structure and ground state.", "The gap in r²SCAN is typically 20 to 30% too narrow, by our tests."], "values": {"host_band_gap_eV": 4.87, "stable_charges": [2, 1, 0], "transition_levels": [{"charges": "+2/+1", "above_valence_band_eV": 0.57, "below_conduction_band_eV": 4.3}, {"charges": "+1/0", "above_valence_band_eV": 3.08, "below_conduction_band_eV": 1.79}], "formation_energy_with_fermi_level_at_valence_band_top_eV": {"+2": -3.57, "+1": -3.0, "0": 0.08}, "formation_energy_with_fermi_level_in_mid_gap_eV": -0.57, "growth_for_these_energies": {"favours_the_defect": "most", "chemical_potentials_from_elements_at_0_K_eV": {"Eu": -0.11, "Ca": -0.49}, "in_equilibrium_with": ["the phases into which the crystal would decompose, in its place", "solid CaO from the Materials Project", "solid EuO from the Materials Project"]}, "unpaired_electrons": {"+2": 5, "+1": 6, "0": 7}, "capture_of_a_carrier": {"charge_before": 0, "captures": "hole", "zero_phonon_line_eV": 3.08, "relaxation_energy_eV": null, "mean_phonon_energy_meV": null, "huang_rhys_factor": null, "classical_barrier_to_nonradiative_capture_eV": null, "emission_peak_if_radiative_eV": null, "emission_width_at_300_K_eV": null}}, "structure": {"cell": {"a": 3.561, "c": 8.746}, "sites": [["Sr", "2d", "1/3", "2/3", 0.327], ["Ca", "1a", 0, 0, 0], ["O", "1b", 0, 0, 0.5], ["O", "2d", "1/3", "2/3", 0.8459]], "relaxed_in": "r²SCAN", "starting_structure": "a calculated one from the Open Quantum Materials Database"}, "ground_state": {"method": "r²SCAN", "program": "our DFT code", "energy_above_hull_meV_per_atom": 25, "magnetic_order": "none"}, "notes_on_the_results": {"notes": ["Aligned by the mean electrostatic potential, HSE06's valence-band top lies 0.74 eV below r²SCAN's, and its conduction-band bottom 0.32 eV above r²SCAN's, whose gap is 3.81 eV with the supercell's settings. Unless it is said below, a deep level stays put while those edges move, so its depth changes by that edge's shift.", "The formation energies and levels are from single points in our DFT code with r²SCAN, at the same k-point, on the structures that VASP relaxed: the perfect cell's and the defect's at charges of +2, +1 and 0. The elements' energies are our DFT code's too, as the chemical potentials are. The structures, the spins, the orbitals that decide which states count and the relaxation that follows a capture are VASP's. So are r²SCAN's own gap and band edges above, and the energy by which the perfect crystal traps a carrier, which therefore compares only roughly with the energies here. Any other structure's energy is VASP's, plus the two codes' difference at the nearest of those charges.", "At a charge of +1, with six unpaired electrons and 97% of the atoms' spin on one Eu, it has 6 O at 2.39 Å, where Ca had 6 O at 2.46 Å. At a charge of 0, with seven unpaired electrons and 97% of the atoms' spin on one Eu, it has 6 O at 2.50 Å, where Ca had 6 O at 2.46 Å. At a charge of +2, with five unpaired electrons and 86% of the atoms' spin on one Eu, it has 6 O at 2.31 to 2.37 Å, where Ca had 6 O at 2.46 Å.", "These energies put the crystal 25 meV per atom above its competing phases of other formulas, which is within the functional's error, so it is taken as level with them, which narrows the chemical potentials' range or fixes them.", "At a charge of 0 the defect can capture a hole from the valence-band top, which frees 3.08 eV. The energy that the atoms then give to phonons is uncertain, since before they move the captured carrier may lie partly in a band, so it isn't given, and nor is what follows from it. Any error in HSE06's gap passes into these energies. Transitions within Eu's own d or f shells weren't calculated. The hole is taken from its band's edge, though by this method it first traps itself in this crystal, by 0.35 eV, which would lower the zero-phonon line by as much.", "O₂ is taken as no richer than at 1000 K and 1 bar, and all else is at 0 K. With the Fermi level less than 3.00 eV above the valence-band top its energy is below zero, so it would form until it had pushed the Fermi level back.", "The level (+2/+1) lies inside r²SCAN's own valence band, and would leave the gap if it moved with that edge to HSE06's. Each charge's spin was set by Hund's rule. Only the nearest neighbours are listed, so longer bonds may be left out. HSE06 often makes so wide a gap too narrow, by a few tenths of an eV or, in the widest, by over 2 eV, so levels may lie further from one edge or both than is given, and one just inside the true gap may be missed. The edges' error also passes into the formation energies of charged states, and of those with a shallow or localised carrier."]}, "run_times": {"this_property": ["Our DFT code, r²SCAN single point (6 atoms, 144 k-points): 5 s on 4 vCPUs (AMD EPYC).", "Our DFT code, HSE06 single point with band energies (6 atoms, 81 k-points, bands at 1 k-point): 13 s on 16 vCPUs (AMD EPYC).", "Our DFT code, r²SCAN single point with band energies (6 atoms, 243 k-points, bands at 4 k-points): 5 s on 4 vCPUs (AMD EPYC).", "Our DFT code, r²SCAN DFPT Γ-point phonons, permittivity and Born charges with their ground state (6 atoms, 144 k-points, further k-points of its own for the field's response): 26 s on 4 vCPUs (AMD EPYC).", "pydefect, finite-size charge corrections, 20 runs: 2 to 3 s each on 4 vCPUs (AMD EPYC), summing to 43 s.", "Our DFT code, r²SCAN single point, 4 runs (54 atoms, 1 k-point): from 16 s to 50 s (spin-polarised, charged cell) on 4 vCPUs (Intel Xeon), summing to 2.3 min.", "Its runs, timed or not, include those on the perfect crystal, and any on an element, but not those behind its hull of competing phases."]}}